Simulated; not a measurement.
{"formula": "Cs3Er(AsO4)2", "space_group": "P-3m1", "property": "electric field gradients and quadrupole couplings", "method": {"name": "r²SCAN", "program": "our DFT code", "known_error": "In our tests on 74 crystals, 83 quadrupole couplings of various elements lay typically 10% from the measured ones, and within 25% four times in five, though small ones can be far off."}, "notes": ["The gradients are for atoms at rest. Vzz is the tensor's principal value of largest size. A coupling is the size of eQVzz/h, for the isotope's tabulated quadrupole moment Q (Stone, IAEA, INDC(NDS)-0833, 2021). A site's number counts its element's sites in the structure's order.", "Any hyperfine field from the 4f moments of Er is left out.", "The remaining notes are on the crystal's structure and ground state.", "Er is calculated as trivalent, with its 4f electrons held in the core, so their moment and levels are left out. Its PAW file is pslibrary's, regenerated with an added f projector that was set by agreement with VASP.", "The gap in r²SCAN is usually too narrow, but the 4f levels that are left out, above all Pr's and Tb's, can really lie inside a wide gap, and make the real one narrower still."], "values": {"sites": {"Cs1": {"Vzz_1e21_V_per_m2": 0.074, "asymmetry": 0.0, "isotope": "133Cs", "quadrupole_coupling_size_MHz": 0.0062, "highest_NQR_line_MHz": 0.0013}, "Cs2": {"Vzz_1e21_V_per_m2": -0.52, "asymmetry": 0.0, "isotope": "133Cs", "quadrupole_coupling_size_MHz": 0.043, "highest_NQR_line_MHz": 0.009}, "Er": {"Vzz_1e21_V_per_m2": null}, "As": {"Vzz_1e21_V_per_m2": -5.14, "asymmetry": 0.0, "Vzz_axis": "along c (towards a neighbouring O)", "isotope": "75As", "quadrupole_coupling_size_MHz": 38.7, "highest_NQR_line_MHz": 19.3}, "O1": {"Vzz_1e21_V_per_m2": 12.6, "asymmetry": 0.0, "isotope": "17O", "quadrupole_coupling_size_MHz": 7.79, "highest_NQR_line_MHz": 2.34}, "O2": {"Vzz_1e21_V_per_m2": 12.4, "asymmetry": 0.01, "isotope": "17O", "quadrupole_coupling_size_MHz": 7.69, "highest_NQR_line_MHz": 2.31}}}, "structure": {"cell": {"a": 5.942, "c": 8.617}, "sites": [["Cs", "1a", 0, 0, 0], ["Cs", "2d", "1/3", "2/3", 0.241], ["Er", "1b", 0, 0, 0.5], ["As", "2d", "1/3", "2/3", 0.7122], ["O", "2d", "1/3", "2/3", 0.9057], ["O", "6i", 0.1774, 0.8226, 0.6472]], "relaxed_in": "r²SCAN", "starting_structure": "a calculated one from the Alexandria database"}, "ground_state": {"method": "r²SCAN", "program": "our DFT code", "energy_above_hull_meV_per_atom": 0, "magnetic_order_without_4f_moments": "none"}, "notes_on_the_results": {"notes": ["In 10²¹ V/m², Vzz comes out as +8.13 (asymmetry 0.00) at Er. That isn't given as a value, since the 4f electrons are frozen as a round shell, which leaves out their own gradient.", "By Löwdin's projections, As's p orbital along the axis of Vzz holds 0.67 electrons, and the two across it 0.68 each on average. These counts move charge from anions to cations, so they compare only between sites with like neighbours, and to about 0.03 electron. In our tests an imbalance of under 0.2 electron followed the gradient poorly."]}, "run_times": {"this_property": ["Our DFT code, r²SCAN single point with electric field gradients (14 atoms, 240 k-points): 16 s on 4 vCPUs (Intel Xeon).", "Our DFT code, r²SCAN single point (14 atoms, 240 k-points): 40 s on 4 vCPUs (Intel Xeon).", "Together these used 3.7 vCPU-minutes."]}}